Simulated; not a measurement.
{"formula": "K5I4Cl", "space_group": "Immm", "property": "effective masses", "method": {"name": "r²SCAN+rVV10 without spin–orbit coupling or phonons, as the bare bands' conductivity masses, averaged over each edge's carriers at 300 K", "program": "The DFT code and BoltzTraP2 26.3.1", "known_error": "In our tests against HSE06 with spin–orbit coupling, r²SCAN's mean masses were 8% off for the electrons of 12 semiconductors and 13% off for the holes of nine, which were mostly too light."}, "notes": ["A carrier's mass is the harmonic mean over directions.", "The distance to the next band is the least at one k-point, among the states within 0.1 eV of the edge.", "Spin–orbit coupling on its heavy atoms can change the masses markedly.", "The remaining notes are on the crystal's structure and ground state.", "The gap of a halide in r²SCAN+rVV10 is typically 25 to 35% too narrow, by our tests.", "With spin–orbit coupling a gap in r²SCAN+rVV10 is usually too narrow, so it needn't be nearer the real one than the gap without."], "structure": {"cell": {"a": 4.819, "b": 6.893, "c": 24.328}, "sites": [["K", "2a", 0, 0, 0], ["K", "4i", 0, 0, 0.2035], ["K", "4i", 0, 0, 0.4132], ["I", "4j", 0.5, 0, 0.0999], ["I", "4j", 0.5, 0, 0.3068], ["Cl", "2d", 0.5, 0, 0.5]], "relaxed_in": "r²SCAN+rVV10", "starting_structure": "a calculated one from the Alexandria database"}, "values": {"electron_mass_mₑ": 0.37, "electron_masses_by_direction_mₑ": {"along c": 0.36, "along b": 0.36, "along a": 0.38}, "electron_density_of_states_mass_mₑ": 0.36, "effective_density_of_conduction_states_at_300_K_per_cm3": 5.4e+18, "conduction_bottom_at": "Γ", "distance_to_the_next_conduction_band_eV": 0.95, "hole_mass_mₑ": 2.1, "hole_masses_by_direction_mₑ": {"along a": 0.92, "along b": 3.2, "along c": 18}, "hole_density_of_states_mass_mₑ": 2.4, "effective_density_of_valence_states_at_300_K_per_cm3": 9.2e+19, "valence_top_at": "Γ", "distance_to_the_next_valence_band_eV": 0.01}, "ground_state": {"method": "r²SCAN+rVV10", "program": "dft", "energy_above_hull_meV_per_atom": 17, "magnetic_order": "none"}, "run_times": {"this_property": ["r²SCAN+rVV10 single point with band energies, 5 runs (10 atoms, 25 k-points): from 5 s (bands at 61 k-points) to 31 s (bands at 320 k-points) on 16 vCPUs, summing to 79 s.", "BoltzTraP2, band interpolation and Boltzmann transport (10 atoms, 8 bands, 157 irreducible k-points): 4 s on 4 vCPUs (AMD EPYC).", "Together these used 21 vCPU-minutes."]}}